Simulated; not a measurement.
{"formula": "KCrSnO4", "space_group": "Pm", "property": "refractive index and optical absorption", "method": {"name": "r²SCAN+U by independent particles, moved to HSE06's gap, without excitons, local fields, phonons or spin–orbit coupling", "program": "dft", "known_error": "We have no test on magnets, and in our tests on 54 other crystals with direct gaps over 1.2 eV, it missed the refractive index measured below the gap by 3% on average."}, "notes": ["In a magnet one shift for all transitions is crude, and those within an ion's own shell, which colour many such crystals, are missing.", "The onsets share the error of HSE06's gap. In our tests on 44 magnetic insulators of 3d metals, HSE06 missed the measured gap, mostly an edge of absorption, by 0.7 eV on average, and was usually too wide.", "The remaining notes are on the crystal's structure and ground state.", "In our tests on oxides, the gap in r²SCAN with a U missed measured ones by 0.5 eV on average, and was about as often too wide as too narrow.", "r²SCAN+U can choose the wrong magnetic order, or give one to a crystal that really has none."], "structure": {"cell": {"a": 5.266, "b": 3.113, "c": 6.531, "beta": 104.96}, "sites": [["K", "1a", 0, 0, 0], ["Cr", "1a", 0.15, 0, 0.5098], ["Sn", "1b", 0.6435, 0.5, 0.4911], ["O", "1a", 0.5334, 0, 0.6635], ["O", "1a", 0.7725, 0, 0.3323], ["O", "1b", 0.035, 0.5, 0.6645], ["O", "1b", 0.2488, 0.5, 0.3427]], "relaxed_in": "r²SCAN+U (U = 1 eV on Cr)", "starting_structure": "a calculated one, made by putting other elements into a structure from the Materials Project or the Crystallography Open Database and relaxing it with the learned potential PET-OMat"}, "values": {"refractive_index_at_long_wavelengths": 1.81, "electronic_permittivity": 3.29, "refractive_index_at_589_nm": 1.85, "refractive_index_at_589_nm_by_polarisation": {"perpendicular to the ab plane": 1.74, "along a": 1.9, "along b": 1.9}, "birefringence_at_long_wavelengths": 0.147, "birefringence_at_589_nm": 0.162, "abbe_number": 34, "onset_of_direct_absorption_at_1_per_μm_eV": 4.87, "onset_above_band_gap_eV": 0.64, "onset_of_direct_absorption_at_10_per_μm_eV": 5.17, "direct_absorption_at_589_nm_per_μm": 0, "efficiency_of_an_ideal_solar_cell_0.5_μm_thick_by_direct_absorption_percent": 0.0}, "ground_state": {"method": "r²SCAN+U", "program": "dft", "energy_above_hull_meV_per_atom": 19, "magnetic_order": "antiferromagnetic"}, "notes_on_the_results": {"notes": ["Every transition is moved up by 1.24 eV, which makes the least direct gap 4.39 eV, as in HSE06. The band gap in HSE06 is 4.23 eV, and without phonons nothing is absorbed between the two.", "The transition across r²SCAN+U's least direct gap is forbidden or nearly so: its Kane energy 2|p|²/m is under 0.01 eV. The first transition at that point whose mean Kane energy is 1 eV or more lies 1.19 eV higher.", "Direct absorption that is under 1 per μm, but can still matter in a thick piece, begins at the least direct gap of 4.39 eV.", "Some polarisation reaches 1 per μm at 4.72 eV, and at 4.97 eV all of them do, a spread of 0.25 eV. The first polarisation lies at 3° from a and the last along b, 90° apart.", "Up to 11 eV, the mean ε₂, smoothed by 0.1 eV, has peaks of 0.84 at 5.3 eV, 3.1 at 6.3 eV, 4.9 at 7.7 eV and 3.0 at 9.2 eV."]}, "run_times": {"this_property": ["HSE06 single point with band energies (14 atoms, 30 k-points, bands at 8 k-points, spin-polarised): 44 s on 16 vCPUs (Intel Xeon).", "r²SCAN+U single point with independent-particle optics (14 atoms, 180 k-points, 90-point k-mesh for the optics, 115 bands, k·p interpolation between the k-points, spin-polarised): 59 s on 16 vCPUs (Intel Xeon).", "r²SCAN+U single point with independent-particle optics (14 atoms, 180 k-points, 1 k-point for the optics, 33 empty bands, spin-polarised): 37 s on 16 vCPUs (Intel Xeon).", "Together these used 37 vCPU-minutes."]}}